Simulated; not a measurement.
{"formula": "BaIn2O4", "space_group": "Fd-3m", "property": "elastic stiffness", "method": {"name": "r²SCAN, from the stresses under strains of about 1% with the atoms relaxed, at 0 K", "program": "dft", "known_error": "In our tests of r²SCAN on semiconductors and insulators without moments, the bulk modulus was typically 6% from the measured one (167 crystals), and the shear modulus 4%, mostly too high (57)."}, "notes": ["The constants are the independent ones, in Voigt's notation.", "The first three moduli are a polycrystal's, as Hill's means of Reuss's and Voigt's bounds, and they give the sound speeds and the Debye temperature. The hydrostatic bulk modulus is a single crystal's, in the limit of zero pressure. The minimum conductivity is Cahill's estimate of what vibrations alone would carry in the same solid fully disordered, at high temperature, and isn't the crystal's.", "An elastically stable crystal can still have unstable vibrations.", "The remaining notes are on the crystal's structure and ground state.", "The gap of an oxide of Zn, Cd, In or tetravalent Sn in r²SCAN is often half the real one."], "caution": "Some of these results are doubtful; see the notes after them.", "structure": {"origin_choice": 2, "cell": {"a": 9.654}, "sites": [["Ba", "8a", 0.125, 0.125, 0.125], ["In", "16d", 0.5, 0.5, 0.5], ["O", "32e", 0.2717, 0.2717, 0.2717]], "relaxed_in": "r²SCAN", "starting_structure": "a calculated one from the Open Quantum Materials Database"}, "values": {"bulk_modulus_GPa": 121, "shear_modulus_GPa": 24.5, "young_modulus_GPa": 69.0, "poisson_ratio": 0.41, "elastically_stable": true, "elastic_constants_GPa": {"C11": 135, "C12": 115, "C44": 43.9}, "density_g_per_cm3": 6.36, "hydrostatic_bulk_modulus_GPa": 121, "bulk_modulus_bounds_GPa": [121, 121], "shear_modulus_bounds_GPa": [18.7, 30.4], "universal_anisotropy_index": 3.1, "bulk_over_shear_modulus": 4.94, "young_moduli_along_x_y_z_GPa": [29.3, 29.3, 29.3], "linear_compressibilities_along_x_y_z_per_TPa": [2.75, 2.75, 2.75], "longitudinal_sound_speed_km_per_s": 4.92, "transverse_sound_speed_km_per_s": 1.96, "mean_sound_speed_km_per_s": 2.22, "debye_temperature_K": 262, "minimum_lattice_thermal_conductivity_W_per_m_K": 0.77}, "ground_state": {"method": "r²SCAN", "program": "dft", "energy_above_hull_meV_per_atom": 65, "magnetic_order": "none"}, "notes_on_the_results": {"notes": ["The crystal is so anisotropic that its polycrystal's shear modulus, and what follows from that, is only a rough guide.", "The remaining notes are on the crystal's structure and ground state.", "The crystal lies 65 meV per atom above another structure of this formula, one from OQMD in space group P2_1/m.", "Another structure of this formula, one from the Materials Project in space group P2_1/c, lies 45 meV per atom below the crystal."]}, "run_times": {"this_property": ["r²SCAN relaxation in a fixed cell for the elastic constants, 2 runs (14 atoms, 5×5×5 k-mesh, 4 steps): 9 to 12 s each on 16 vCPUs (AMD EPYC).", "r²SCAN relaxation in a fixed cell for the elastic constants (14 atoms, 5×5×5 k-mesh, 1 step): 8 s on 4 vCPUs (AMD EPYC).", "Together these used 6.1 vCPU-minutes."]}}